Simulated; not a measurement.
{"formula": "Y2Mo3Si4", "space_group": "P2_1/c", "property": "surface energy and work function", "of": {"face": "(0 0 1)", "terminations": ["Mo, with Y at 0.40 Å beneath it as cut", "Y, with 2 Si at 0.42 Å beneath it as cut"]}, "method": {"name": "r²SCAN on a slab", "program": "dft", "known_error": "In our r²SCAN tests, work functions were 0.2 eV too low on average and up to 0.7 (37 faces of 16 crystals), and five elements' mean surface energies within 21% of measurement; compounds' are untested."}, "notes": ["The surface stress is rough: in our test on one face of a metal, it went from 0.8 to 1.9 N/m with the mesh and the thickness.", "The slab's two sides differ, so its energy and stress are their means, and any pair of numbers is in the order of the terminations.", "The slab is bare and stoichiometric. A learned potential (PET-OMat) chose its cut and starting positions, from which r²SCAN relaxed it, with its middle held. A reconstruction may have been missed, and no other thickness was tried.", "The remaining notes are on the crystal's structure and ground state.", "A real form can lie above another if it is made at high pressure or temperature. DFT can also misrank two forms, as r²SCAN puts rutile above anatase, and hcp Co above bcc."], "caution": "The crystal's structure or ground state is in some doubt; see the notes after the results.", "values": {"mean_surface_energy_J_per_m2": 2.19, "work_function_eV": [3.48, 3.38], "mean_tensile_surface_stress_averaged_over_directions_N_per_m": 2.2, "outer_atoms_move_out_from_slab_middle_A": [{"Mo": -0.3}, {"Y": 0.01}]}, "structure": {"cell": {"a": 6.848, "b": 6.913, "c": 6.737, "beta": 108.86}, "sites": [["Y", "4e", 0.3088, 0.17, 0.4374], ["Mo", "2a", 0, 0, 0], ["Mo", "4e", 0.2497, 0.6624, 0.2513], ["Si", "4e", 0.0056, 0.6313, 0.8727], ["Si", "4e", 0.4094, 0.5454, 0.6307]], "relaxed_in": "r²SCAN", "starting_structure": "a calculated one from the Materials Project", "slab": {"atoms": 36, "thickness_A": 12.7, "surface_cell": {"a": 6.85, "b": 6.91, "gamma": 90.0}}}, "ground_state": {"method": "r²SCAN", "program": "dft", "energy_above_hull_meV_per_atom": 7, "magnetic_order": "none"}, "notes_on_the_results": {"notes": ["The cut breaks 14.8 Mo–Si (2.56 to 2.69 Å), 12.7 Y–Mo (3.23 to 3.28 Å), 12.7 Y–Si (2.85 to 3.05 Å), 6.3 Y–Y (3.42 to 3.55 Å), 4.2 Mo–Mo (2.97 to 3.06 Å) and 4.2 Si–Si (2.52 to 2.54 Å) bonds per nm², for the two new faces together.", "Another cut of this face gives 2.17 J/m².", "The remaining notes are on the crystal's structure and ground state.", "The crystal lies 7 meV per atom above another structure of this formula, one built by analogy with a form of Lu₂Mo₃Si₄, in space group Pnma."]}, "run_times": {"this_property": ["The learned potential PET-OMat, first guess at the structure, which DFT may not use (18 atoms): 8 s on 4 vCPUs (AMD EPYC).", "The learned potential PET-OMat, screening and relaxations of candidate slabs, 3 runs (at most 112 atoms): from 51 s (1 face) to 3.8 min (15 faces) on 16 vCPUs (Intel Xeon), summing to 5.8 min.", "r²SCAN relaxation in a fixed cell, 4 runs (cell with vacuum): from 46 s (36 atoms, 36 k-points, 4 steps) to 2.2 min (72 atoms, 18 k-points, 6 steps) on 16 vCPUs (AMD EPYC), summing to 5.1 min.", "r²SCAN single point, 8 runs: from 28 s (18 atoms, 720 k-points) to 2.0 min (72 atoms, 32 k-points, cell with vacuum) on 16 vCPUs (AMD EPYC), summing to 7.8 min.", "Together these used 5.0 vCPU-hours.", "These runs were for 4 cuts of its faces together."]}}